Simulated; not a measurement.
{"formula": "K3ZnMn2F9", "space_group": "P-3m1", "property": "magnetic ground state among collinear orders", "method": {"name": "r²SCAN+U (U = 1.7 eV on Mn)", "program": "dft", "known_error": "On oxides and halides with a U in our tests, it told rightly whether a magnet has a net moment or is an antiferromagnet in 158 of 184, missed measured ordered moments by 0.3 μB on average, and gave an order to 10 of 11 that really have none. Its competing phases and elements may have used any of our builds. Put on one zero, their energies agreed within 0.13 meV per atom in nine of ten, but about one magnetic run in fifty ended in another state."}, "notes": ["The moments are spins alone, and a site's is that within a sphere whose radius is about 0.4 of its atom's shortest bond.", "In our tests on five chlorides and bromides, the gap in r²SCAN with a U was up to 1.5 eV too narrow. We have tested no fluoride, whose gap may be several eV too narrow."], "caution": "Some of these results are doubtful; see the notes after them.", "values": {"magnetic_order": "antiferromagnetic", "kind_of_order_is_decided_in_this_method": true, "net_moment_μB_per_formula_unit": 0.0, "site_moments_μB": {"Mn": [4.23, -4.23]}, "list_of_orders": [{"order": "the ground state's order (spins opposed in all of the Mn–Mn pairs at 4.19 Å and all at 5.80 Å)", "energy_meV_per_magnetic_atom": -18.9}, {"order": "spins opposed in all of the Mn–Mn pairs at 4.19 Å and none at 5.80 Å", "energy_meV_per_magnetic_atom": -18.0}, {"order": "spins opposed in 2/3 of the Mn–Mn pairs at 4.19 Å and 2/3 at 5.80 Å", "energy_meV_per_magnetic_atom": -13.5}, {"order": "spins opposed in 2/3 of the Mn–Mn pairs at 4.19 Å and 1/3 at 5.80 Å", "energy_meV_per_magnetic_atom": -13.1}, {"order": "parallel spins", "energy_meV_per_magnetic_atom": 0}]}, "structure": {"cell": {"a": 5.86, "c": 7.18}, "sites": [["K", "1a", 0, 0, 0], ["K", "2d", "1/3", "2/3", 0.3339], ["Zn", "1b", 0, 0, 0.5], ["Mn", "2d", "1/3", "2/3", 0.8284], ["F", "3e", 0.5, 0, 0], ["F", "6i", 0.1632, 0.8368, 0.662]], "relaxed_in": "r²SCAN+U (U = 1.7 eV on Mn)", "starting_structure": "a calculated one from the Alexandria database"}, "ground_state": {"method": "r²SCAN+U", "program": "dft", "energy_above_hull_meV_per_atom": 2}, "notes_on_the_results": {"notes": ["By their coarse meshes of k-points, the list's energies can be several meV off.", "Spins are opposed in all of the Mn–Mn pairs at 4.19 Å and in all at 5.80 Å. The spins form alternating (001) layers, 2.5 to 4.7 Å apart. The pairs that F bridges at over 140° are Mn–F–Mn at 4.19 Å (180°), all opposed.", "This is the lowest state found from eight collinear starts. The list's distances and energies, per Mn, are from rougher runs with fewer k-points, on the structure relaxed from parallel spins. With the full k-points, and relaxed only where that promised a gain, this state lies 18.9 meV per Mn below parallel spins. Relaxing this order promised next to no gain, so its structure is the one to which the parallel start relaxed. The list leaves out further states, from −7.5 up."]}}